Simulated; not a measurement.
{"formula": "Ag6CrSiO8", "space_group": "I4_1/amd", "property": "surface energy and work function", "of": {"face": "(1 0 1)", "terminations": ["O (out of AgSiO2), with Ag at 1.51 Å beneath it as cut", "O, with 2 Ag at 0.39 Å, 2 O at 0.59 Å, AgSiO (out of AgSiO2) at 0.96 Å and 2 Ag at 1.73 Å beneath it as cut"]}, "method": {"name": "r²SCAN on a slab", "program": "dft", "known_error": "In our r²SCAN tests, work functions were 0.2 eV too low on average and up to 0.7 (37 faces of 16 crystals), and five elements' mean surface energies within 21% of measurement; compounds' are untested."}, "notes": ["The surface stress is rough: in our test on one face of a metal, it went from 0.8 to 1.9 N/m with the mesh and the thickness.", "The cut isn't flat, but goes round some atoms.", "The cut breaks 17.7 Ag–O (2.19 to 2.47 Å) and 3.0 Ag–Ag (3.04 Å) bonds per nm², for the two new faces together.", "The slab's two sides differ, so its energy and stress are their means, and any pair of numbers is in the order of the terminations.", "The slab is bare and stoichiometric. A learned potential (PET-OMat) chose its cut and starting positions, from which r²SCAN relaxed it, with its middle held. A reconstruction may have been missed, and no other thickness was tried."], "caution": "The crystal's structure or ground state is in some doubt; see the notes after the results.", "structure": {"origin_choice": 2, "cell": {"a": 6.952, "c": 18.215}, "sites": [["Ag", "8e", 0, 0.25, 0.1386], ["Ag", "16f", 0.2927, 0, 0], ["Cr", "4a", 0, 0.75, 0.125], ["Si", "4b", 0, 0.25, 0.375], ["O", "16h", 0, 0.0544, 0.9261], ["O", "16h", 0, 0.0562, 0.3234]], "relaxed_in": "r²SCAN", "starting_structure": "a calculated one from the Materials Project", "slab": {"atoms": 64, "thickness_A": 13.0, "surface_cell": {"a": 6.95, "b": 10.35, "gamma": 109.6}}}, "values": {"mean_surface_energy_J_per_m2": 0.53, "work_function_eV": [6.14, 5.29], "mean_tensile_surface_stress_averaged_over_directions_N_per_m": 0.6, "outer_atoms_move_out_from_slab_middle_A": [{"O": -0.02}, {"O": -0.09}]}, "ground_state": {"method": "r²SCAN", "program": "dft", "energy_above_hull_meV_per_atom": 0, "magnetic_order": "none"}, "notes_on_the_results": {"notes": ["The slab has a gap of 0.14 eV, at whose middle the Fermi level is taken.", "Another cut of this face gives 0.55 J/m², as the mean of its two sides.", "The remaining notes are on the crystal's structure and ground state.", "The ground state's bands, in r²SCAN, touch or overlap only slightly, and that functional can close a real gap."]}, "run_times": {"this_property": ["The learned potential PET-OMat, first guess at the structure, which DFT may not use (32 atoms): 15 s on 4 vCPUs (AMD EPYC).", "The learned potential PET-OMat, screening and relaxations of candidate slabs, 5 runs: from 95 s (at most 112 atoms, 1 face) to 20 min (at most 177 atoms, 6 faces) on 16 vCPUs, summing to 40 min.", "r²SCAN relaxation in a fixed cell, 5 runs (cell with vacuum): from 2.1 min (64 atoms, 36 k-points, 6 steps) to 4.0 min (64 atoms, 36 k-points, 5 steps) on 16 vCPUs, summing to 14 min.", "r²SCAN single point, 8 runs: from 22 s (32 atoms, 8×8×8 k-mesh) to 3.2 min (64 atoms, 64 k-points, cell with vacuum) on 16 vCPUs, summing to 14 min.", "r²SCAN single point with band energies, 3 runs (cell with vacuum): from 1.7 min (64 atoms, 64 k-points, bands at 16 k-points) to 3.1 min (64 atoms, 64 k-points, bands at 15 k-points) on 16 vCPUs (AMD EPYC), summing to 7.0 min.", "Together these used 20 vCPU-hours.", "These runs were for 5 cuts of its faces together."]}}